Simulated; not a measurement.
{"formula": "Co4NiGa5", "space_group": "P4/mmm", "property": "altermagnetism and spin splitting", "method": {"name": "r²SCAN", "program": "dft", "known_error": "Its classing of a given order agreed with a second analysis for all 137 antiferromagnets in our tests, so it is as sure as the calculated order and structure."}, "notes": ["The remaining notes are on the crystal's structure and ground state.", "r²SCAN puts the magnetic metals Cr, Fe and Co too low in energy beside many of their compounds, so one that has been made can seem unstable, most of all where that element is among its competing phases.", "r²SCAN can give a metal moments that are too large, or that the real one lacks, and can choose the wrong order."], "caution": "The crystal's structure or ground state is in some doubt; see the notes after the results.", "values": {"is_altermagnet": false, "largest_spin_moment_within_a_sphere_μB": 0.88}, "structure": {"cell": {"a": 2.862, "c": 14.33}, "sites": [["Co", "2g", 0, 0, 0.1991], ["Co", "2g", 0, 0, 0.3999], ["Ni", "1a", 0, 0, 0], ["Ga", "1d", 0.5, 0.5, 0.5], ["Ga", "2h", 0.5, 0.5, 0.1013], ["Ga", "2h", 0.5, 0.5, 0.3007]], "relaxed_in": "r²SCAN", "starting_structure": "a calculated one from the Alexandria database"}, "ground_state": {"method": "r²SCAN", "program": "dft", "energy_above_hull_meV_per_atom": 16, "magnetic_order": "antiferromagnetic"}, "notes_on_the_results": {"notes": ["In the calculated order, spins are opposed in half of the Co1–Co1 pairs at 2.86 Å and in 2/5 of the Co2–Co2 pairs at 2.86 Å. An element's sites are numbered as they come in the structure. The real crystal's pattern can be another.", "It isn't an altermagnet, since a translation takes one spin's atoms to the other's, which makes the two spins' bands the same at every k-point. None of the orders that were searched is one.", "The remaining notes are on the crystal's structure and ground state.", "In its magnetic order, a distortion strains the crystal by up to 1.7%, which is averaged out in the structure that is given."]}}